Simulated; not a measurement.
{"formula": "Al2CS", "space_group": "I-42d", "property": "point defect", "of": {"defect": "F on S's site"}, "method": {"name": "HSE06 supercell at one k-point, with the atoms held where r²SCAN left them after a search in PBEsol, and corrected for its size", "program": "VASP 6.6.1, with our DFT code for the band gap and the permittivities, and pydefect 0.10.1 for the correction", "known_error": "Twenty donors' levels were 0.13 eV from measured ones on average, but the eight deeper than 0.1 eV were 0.3 off and the worst 1.2."}, "notes": ["Charges from +1 to −1 were calculated, in a supercell of 64 atoms whose images lie 10.0 Å apart. There, at one mean-value k-point, away from Γ, VASP relaxed eleven defect structures with PBEsol, and then, with r²SCAN, the best at each charge that the defect held. A relaxation stops, often at its first step in the second functional, once it is predicted to gain under 4 meV more in the first or 8 meV in the second, and that gain is counted. One that runs out of steps may have up to 50 meV left. The size correction (after Kumagai and Oba) uses a static permittivity of 8.9 to 10.4 by axis.", "Only the nearest neighbours are listed, so longer bonds may be left out.", "The remaining notes are on the crystal's structure and ground state.", "The gap in r²SCAN is typically 20 to 30% too narrow, by our tests."], "caution": "Some of these results are doubtful; see the notes after them.", "structure": {"cell": {"a": 5.015, "c": 9.68}, "sites": [["Al", "8d", 0.1762, 0.25, 0.125], ["C", "4a", 0, 0, 0], ["S", "4b", 0, 0, 0.5]], "relaxed_in": "r²SCAN", "starting_structure": "a calculated one from the Open Quantum Materials Database"}, "values": {"host_band_gap_eV": 2.52, "stable_charges": [1, 0], "transition_levels": [{"charges": "+1/0", "above_valence_band_eV": 2.48, "below_conduction_band_eV": 0.05, "kind": "shallow donor"}]}, "ground_state": {"method": "r²SCAN", "program": "our DFT code", "energy_above_hull_meV_per_atom": 0, "magnetic_order": "none"}, "notes_on_the_results": {"notes": ["VASP then ran HSE06 on three of the defect's structures and on the perfect cell, with the atoms held. Those are the states that were stable in r²SCAN or might become so, and the hybrid hasn't tested any other charge. The valence-band top is the perfect cell's highest level, moved by r²SCAN's step from its k-point to the true top, and the gap of 2.5 eV is HSE06's by our DFT code.", "As the Fermi level rises through the gap, the defect's charge goes from +1 to 0. (+1/0) is shallow: no deeper state of its electron was found, and a hydrogen-like model with a calculated band mass of 0.33 free-electron masses binds it by roughly 0.046 eV. No negative state was found to be stable in the gap (though the crossing (+1/−1) lies only 0.15 eV inside the conduction band).", "Counting from the valence-band top, the study from r²SCAN's energies, in the same gap, has (+1/0) shallow, about 0.046 eV from the conduction-band bottom by a hydrogen-like model.", "At a charge of +1, it has 2 Al at 1.96 Å, where S had 4 Al at 2.38 Å (of which 2 Al are now 3.01 to 3.05 Å away), and lies 0.6 Å off the site.", "At a charge of −1 the extra electrons spread widely from each of the search's usual starting structures that settled in PBEsol, whose conduction band lies too low. So three distorted starting structures were relaxed again at a k-point where that band lies 0.71 eV higher. The lowest structure that kept those electrons localised was relaxed in r²SCAN at the usual k-point, and kept them there too.", "A shallow level's depth isn't the hybrid's own, since the model takes its mass and permittivity from the study in r²SCAN. HSE06 often makes so wide a gap too narrow, by a few tenths of an eV or, in the widest, by over 2 eV, so levels may lie further from one edge or both than is given, and one just inside the true gap may be missed."]}, "run_times": {"this_property": ["Our DFT code, r²SCAN single point (8 atoms, 75 k-points): 3 s on 4 vCPUs (AMD EPYC 9R45).", "Our DFT code, HSE06 single point with band energies (8 atoms, 75 k-points, bands at 2 k-points): 16 s on 16 vCPUs (Intel Xeon).", "Our DFT code, r²SCAN single point with band energies (8 atoms, 147 k-points, bands at 4 k-points): 3 s on 4 vCPUs (AMD EPYC 9R45).", "Our DFT code, r²SCAN DFPT Γ-point phonons, permittivity and Born charges with their ground state (8 atoms, 128 k-points, further k-points of its own for the field's response): 12 s on 16 vCPUs (Intel Xeon).", "pydefect, finite-size charge corrections, 12 runs: 2 to 3 s each on 4 vCPUs, summing to 32 s.", "Its runs, timed or not, include those on the perfect crystal, and the semilocal search for the defect's structures."]}}